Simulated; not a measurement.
{"formula": "Li3YPu2Te6", "space_group": "C2/m", "property": "effective masses", "method": {"name": "r²SCAN+rVV10 without spin–orbit coupling or phonons, as the bare bands' conductivity masses, averaged over each edge's carriers at 300 K", "program": "The DFT code and BoltzTraP2 26.3.1", "known_error": "We have no test on magnets or on bands as narrow as its electrons', whose masses depend strongly on the functional, and whose real carriers often hop as small polarons."}, "notes": ["A carrier's mass is the harmonic mean over directions.", "The distance to the next band is the least at one k-point, among the states within 0.1 eV of the edge.", "The masses are averaged over magnetic domains.", "The moments are held in their order, which a real crystal may have lost at 300 K. Another order, even of nearly the same energy, can halve or double a heavy mass.", "In reality an actinide's 5f bands are much changed by spin–orbit coupling and by correlation, which are left out, so the figures for any edge that is made of them are only a rough guide.", "The remaining notes are on the crystal's structure and ground state.", "A partly filled 5f shell has several states in r²SCAN, and a calculation can end in one that is up to 0.1 eV per atom above the lowest, with another gap and another ranking of the magnetic orders.", "With moments on an open 5f shell, the gap in r²SCAN+rVV10 was typically one to two thirds of HSE06's in our tests, both without spin–orbit coupling, which may narrow them.", "r²SCAN+rVV10 can choose the wrong magnetic order, or give one to a crystal that really has none."], "caution": "Some of these results are doubtful; see the notes after them.", "structure": {"cell": {"a": 7.645, "b": 13.158, "c": 7.419, "beta": 109.71}, "sites": [["Li", "2a", 0, 0, 0], ["Li", "4g", 0, 0.3339, 0], ["Y", "2d", 0, 0.5, 0.5], ["Pu", "4h", 0, 0.1669, 0.5], ["Te", "4i", 0.2566, 0, 0.7567], ["Te", "8j", 0.2512, 0.1641, 0.242]], "relaxed_in": "r²SCAN+rVV10", "starting_structure": "a calculated one from the Alexandria database"}, "values": {"electron_mass_mₑ": 21, "electron_masses_by_direction_mₑ": {"along b": 12, "at 3° from a": 24, "at 3° from the normal to the ab plane": 49}, "electron_density_of_states_mass_mₑ": 13, "effective_density_of_conduction_states_at_300_K_per_cm3": 1.1e+21, "distance_to_the_next_conduction_band_of_its_spin_eV": 0.0, "hole_mass_mₑ": 0.71, "hole_masses_by_direction_mₑ": {"at 3° from a": 0.38, "along b": 0.82, "at 3° from the normal to the ab plane": 2.4}, "hole_density_of_states_mass_mₑ": 0.84, "effective_density_of_valence_states_at_300_K_per_cm3": 1.9e+19, "distance_to_the_next_valence_band_of_its_spin_eV": 0.15}, "ground_state": {"method": "r²SCAN+rVV10", "program": "dft", "energy_above_hull_meV_per_atom": 5, "magnetic_order": "antiferromagnetic", "kind_of_order_is_decided_in_this_method": false}, "notes_on_the_results": {"notes": ["The gap of these bands, 0.60 eV, is well under HSE06's, 1.57, so their edges may be other states than the real ones, or have other shapes.", "The magnetic cell is twice as large as the crystal's primitive cell. That folds the bands, so the next band can be the same one, brought from another wavevector.", "The remaining notes are on the crystal's structure and ground state.", "The ground state's moments on plutonium are the spins alone, without the orbital moments that spin–orbit coupling brings. The real moments on plutonium, and their order, may be quite different, or they may vanish.", "In its magnetic order, a distortion strains the crystal by up to 0.3%, which is averaged out in the structure that is given.", "The ground state's band edges weren't searched for again with spin–orbit coupling, so its gap with that may be too wide."]}, "run_times": {"this_property": ["r²SCAN+rVV10 single point with band energies, 5 runs (24 atoms, 72 k-points, spin-polarised): from 19 min to 44 min (both of those: bands at 320 k-points) on 16 vCPUs, summing to 2.5 h.", "BoltzTraP2, band interpolation and Boltzmann transport (24 atoms, 20 bands, 572 irreducible k-points): 6 s on 4 vCPUs (Intel Xeon).", "Together these used 39 vCPU-hours."]}}